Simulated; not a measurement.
{"formula": "Gd2Ge2O7", "space_group": "P4_12_12", "property": "piezoelectric response", "method": {"name": "r²SCAN, from the Berry phases and stresses of strained cells, the Born charges and the vibrations at Γ, at 0 K, with those charges from Berry phases, and with the electronic permittivity in HSE06, in its magnetic order", "program": "dft", "known_error": "In our tests of r²SCAN on three crystals like wurtzite, d₃₃ was 2 to 20% from the measured one, and a soft crystal's coefficients, or those whose electrons' and atoms' parts largely cancel, can be much further off; none of those tests was on a magnet."}, "notes": ["Perturbation theory here doesn't take r²SCAN with spin, so the electronic permittivity, on which k² and g rest in part, is HSE06's. In our tests HSE06's electronic permittivity was 5% below the measured one in MnO, and 7 to 25% below PBEsol+U's in four oxides.", "The coefficients are the independent ones of one domain, in Voigt's notation, with x along a and y in the plane of a and b. e is for a held strain, and d for a free crystal. Both change sign in the inverted crystal.", "The remaining notes are on the crystal's structure and ground state.", "The gap in r²SCAN is typically 20 to 30% too narrow, by our tests.", "r²SCAN can choose the wrong magnetic order, or give one to a crystal that really has none."], "caution": "Some of these results are doubtful; see the notes after them.", "values": {"largest_longitudinal_e_C_per_m2": 0.0, "largest_longitudinal_d_pC_per_N": 0.0, "largest_shear_d_pC_per_N": 1.9, "size_of_hydrostatic_d_pC_per_N": 0.0, "largest_longitudinal_g_mV_m_per_N": 0.0, "largest_thickness_coupling_k2_percent": 0.0, "largest_shear_thickness_coupling_k2_percent": 0.0, "largest_clamped_film_e31f_C_per_m2": 0.07, "largest_harvesting_figure_GPa": 0.05, "e_C_per_m2": {"e14": -0.07}, "d_pC_per_N": {"d14": -1.9}, "elastic_constants_GPa": {"C11": 247, "C12": 97.3, "C13": 81.7, "C33": 270, "C44": 36.1, "C66": 49.9}}, "structure": {"cell": {"a": 6.889, "c": 12.548}, "sites": [["Gd", "8b", 0.1227, 0.3501, 0.1152], ["Ge", "8b", 0.0985, 0.1549, 0.629], ["O", "4a", 0.8038, 0.8038, 0], ["O", "8b", 0.0276, 0.0756, 0.8752], ["O", "8b", 0.0607, 0.6615, 0.1777], ["O", "8b", 0.143, 0.3105, 0.2959]], "relaxed_in": "r²SCAN", "starting_structure": "a calculated one from the Open Quantum Materials Database"}, "ground_state": {"method": "r²SCAN", "program": "dft", "energy_above_hull_meV_per_atom": 0, "magnetic_order": "antiferromagnetic", "kind_of_order_is_decided_in_this_method": false}, "notes_on_the_results": {"notes": ["Its symmetry allows a shear response alone, and no longitudinal one. Of e₁₄, −0.01 comes from the electrons with the atoms held, and −0.06 from the atoms' shifts, to which the vibration at 161 cm⁻¹ (60% O, 29% Gd and 11% Ge, by kinetic energy) gives −0.06.", "A plate's most nearly longitudinal thickness vibration has a coupling k² of under 0.1%, however the plate is cut. A shear thickness vibration's k² is under 0.1% in any cut.", "In a film that its substrate holds in the plane, the transverse coefficient e₃₁,f, which is the charge on its faces for a stretch in the plane, is up to 0.07 C/m² in size, with the film's normal along (x, y, z) = (0.37, 0.92, 0.14). With that normal, e₃₁,f is −0.07 C/m² for a stretch along (x, y, z) = (0.70, −0.17, −0.69), against +0.06 for one across that. Of the −0.07, −0.01 comes from the electrons with the atoms held, and −0.06 from the atoms' shifts, to which the vibration at 161 cm⁻¹ (60% O, 29% Gd and 11% Ge, by kinetic energy) gives −0.06. The harvesting figure e₃₁,f²/ε is under 0.1 GPa.", "The largest shear coefficient of any cut is 1.9 pC/N in size, with the field along any direction normal to c, and the shear in the plane normal to the field. The crystal isn't polar, so an equal pressure on all sides gives no polarisation.", "No total e here reaches 0.1 C/m², and two programs' values can differ by 0.02 C/m², so e and the figures that follow from it are rough.", "A comparison in PBEsol, on the crystal relaxed again, gave no result. One of its runs stopped before its end. That relaxation, and any run in PBEsol with phonons or Berry phases, count in this record's times, but not in its values.", "The remaining notes are on the crystal's structure and ground state.", "The magnetic order is undecided, since the lowest states are too close to rank with confidence."]}, "run_times": {"this_property": ["r²SCAN finite-difference Γ-point phonons with their ground state (44 atoms, 16 k-points, spin-polarised): 62 min on 16 vCPUs (AMD EPYC).", "r²SCAN single point with Berry-phase polarisation, 39 runs (44 atoms, 32 k-points, spin-polarised): 5.3 to 8.7 min each on 16 vCPUs, summing to 4.3 h.", "HSE06 single point (44 atoms, 8 k-points, spin-polarised): 3.0 min on 16 vCPUs (AMD EPYC).", "HSE06 DFPT permittivity and Born charges with their ground state (44 atoms, 8 k-points, spin-polarised): 32 min on 32 vCPUs (AMD EPYC).", "PBEsol single point (44 atoms, 16 k-points, spin-polarised): 60 s on 4 vCPUs (AMD EPYC).", "PBEsol single point (44 atoms, 64 k-points, spin-polarised): 51 s on 16 vCPUs (AMD EPYC).", "PBEsol relaxation (44 atoms, 16 k-points, spin-polarised, 6 steps): 41 s on 16 vCPUs (AMD EPYC).", "PBEsol single point with band energies, 2 runs (44 atoms, 64 k-points, spin-polarised): 75 s (bands at 4 k-points) and 3.1 min (bands at 41 k-points) on 16 vCPUs (AMD EPYC).", "PBEsol DFPT Γ-point phonons, permittivity and Born charges with their ground state, unfinished (44 atoms, 16 k-points, spin-polarised): 75 min on 16 vCPUs (AMD EPYC).", "Together these used 124 vCPU-hours."]}}